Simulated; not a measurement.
{"formula": "HfPt5Zn4", "space_group": "P4/mmm", "property": "orbital make-up of the electronic states", "method": {"name": "r²SCAN, with Löwdin's projections of the states", "program": "our DFT code", "known_error": "In our tests on 61 crystals, our DFT code and VASP agreed within 0.05 eV on a centre and 1 point on a share nine times in ten, but another choice of orbitals often changes a share by 10 to 60% of itself, and typically moves a centre by 0.1 eV, or by 0.3 for an early metal's d and 0.7 for a metal's p."}, "notes": ["Our DFT code projects the states on free atoms' orbitals, made orthogonal by Löwdin's method, and our own script averages over energy, so counts and shares are approximate.", "A shell's centre is the mean energy of the middle 80% of its filled states, over all its element's atoms, and its marks are the means around their 10% and 90% points. Its count includes its share of the bonds, so a formally empty shell has one too.", "In our tests against measurement (in arXiv:1505.05245 and arXiv:2007.11150), r²SCAN put the d states of Zn and Cd 1.6 to 3.2 eV too high.", "Energies are from the Fermi level, and states are counted down to −12 eV, or −17 for Hf 5d and Zn 3d. A shell may have gaps between its marks, so its centre is a mean and needn't be a level. Weight in a distant band can pull a mark far out, and the centre too.", "Densities of states are of both spins, and are converged to about 5%, except beside narrow peaks and in dips. Those at the Fermi level are averaged over about 0.1 eV, so beside a steep edge they take in its tail.", "These states are calculated without spin–orbit coupling, which would split Hf 5d and Pt 5d."], "caution": "Some of these results are doubtful; see the notes after them.", "structure": {"cell": {"a": 3.085, "c": 15.67}, "sites": [["Hf", "1a", 0, 0, 0], ["Pt", "1d", 0.5, 0.5, 0.5], ["Pt", "2h", 0.5, 0.5, 0.1164], ["Pt", "2h", 0.5, 0.5, 0.3108], ["Zn", "2g", 0, 0, 0.2156], ["Zn", "2g", 0, 0, 0.4053]], "relaxed_in": "r²SCAN", "starting_structure": "a calculated one from the Alexandria database"}, "values": {"filled_shells": {"Hf 5d": {"electrons_per_atom": 3.0, "centre_eV": -3.39, "lower_mark_eV": -6.0, "upper_mark_eV": -0.5}, "Pt 5d": {"electrons_per_atom": 9.2, "centre_eV": -3.66, "lower_mark_eV": -6.2, "upper_mark_eV": -1.9}, "Zn 3d": {"electrons_per_atom": 10.0, "centre_eV": -7.57, "lower_mark_eV": -8.0, "upper_mark_eV": -6.4}}, "states_at_the_fermi_level_per_eV_per_atom": 0.39, "mean_states_per_eV_per_atom_in_ranges_from_the_fermi_level": {"−1.5 to 0 eV": 0.34, "−0.3 to 0 eV": 0.39, "0 to 0.3 eV": 0.39, "0 to 1.5 eV": 0.4}, "shares_at_the_fermi_level_percent": {"Pt 5d": 40, "Hf 5d": 18, "Zn 3d": 1, "the rest": 41}, "states_at_the_fermi_level_per_eV_per_atom_of_its_element": {"Hf 5d": 0.71, "Pt 5d": 0.31, "Zn 3d": 0.008}}, "ground_state": {"method": "r²SCAN", "program": "our DFT code", "energy_above_hull_meV_per_atom": 77, "magnetic_order": "none"}, "notes_on_the_results": {"notes": ["Within 1.5 eV of the Fermi level the density of states, per eV and atom and averaged over about 0.1 eV, is highest (0.46) at +0.85 eV. Within 1.5 eV of the Fermi level it is lowest (0.26) at −0.70 eV.", "The rest of the states lies in shells that aren't named, such as most elements' outer s, or in no orbital, as between the atoms. At the Fermi level it is so large that the named shells are a poor description. Most metals' empty p shells aren't projected on, so their neighbours' counts and shares take in part of that weight."]}, "run_times": {"this_property": ["Our DFT code, r²SCAN single point with density of states (10 atoms, 432 k-points, 2,205-point k-mesh for the density of states): 13 s on 16 vCPUs (AMD EPYC)."]}}